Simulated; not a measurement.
{"step": "Ir(hfac)(CO)2* → Ir(CF3C(O)CC(CF3)O)(CO)2* + H*", "covered_by": "B*, 4 in the cell, or 2.2 a nm²", "abbreviations": {"hfac": "hexafluoroacetylacetonate, C5HO2F6"}, "face": "Ir(211)", "about": "Part of a network of reactions for the thermal atomic layer deposition of Ir on itself. The slab was cut from the crystal at rev-vdW-DF2's lattice (a = 3.859 Å), and is 8.5 Å thick, with its lowest 50% of atoms held. It has (111) terraces three atoms wide, between (100) steps. In rev-vdW-DF2's tests of this slab with Cl, CO and an adatom, a finer k-mesh than the energies' moved an energy of adsorption by up to 0.008 eV (0.4%), a wider cell (where the site was the same) by 0.009 eV (0.5%), and more held layers by 0.02 eV (1.2%), where the percentages are of those energies' mean size.", "method": "Plane-wave PAW DFT in our DFT code. rev-vdW-DF2 made the structures and vibrations, from starts that learned potentials proposed, and r²SCAN+rVV10, optB88-vdW and RPBE are single points on those structures. optB88-vdW is close kin to rev-vdW-DF2, so their agreement shows little. RPBE has no dispersion, so it binds large fragments too weakly, to the slab and to each other. A star marks what is adsorbed. Energies are electronic, with no zero-point energy unless they say so. PET-MAD ran with D3 dispersion. The slab is Ir120, with its lowest 60 atoms held, in a cell of 1.82 nm² by 25 Å, with a dipole correction. Its k-mesh is 2×2 shifted for structures and 2×2 shifted for energies, which are extrapolated from a Gaussian smearing of 0.2 eV. Each energy had a search for lower electronic states. rev-vdW-DF2's also tested for a magnet, and the other methods have spin only where it found one. In a bond or a structure the slab's atoms are marked (s) and the layer's (l), and z is from the slab's highest atom under the layer alone. Atoms count as bonded within 1.22 times the sum of their covalent radii plus 0.1 Å, and hollows of different stacking aren't told apart. Wavenumbers are with the slab held still, so by the reduced mass the stretch of a bond to one of its atoms is too low, by up to about half where that atom is much the lighter. The layer is held still too, so the stretch of a heavy atom's bond to one of its light atoms can be several times too low. The layer serves as the surface. Its atoms stay near their places in the lowest arrangement found in which all touch the slab, and none of the slab's moves by over about 1.8 Å. Each energy is taken against that layer alone. Whatever the equation names is added to the whole layer. Whether such a layer would form, or last at a process's temperature, isn't tested here. Each reactant and product is at its lowest found, in a cell of its own with the whole layer.", "the_layer_alone_in_rev-vdW-DF2": {"copies_by_their_bonds": {"B to 4 Ir": 4}}, "search": "The learned potential PET-MAD began 18 scans and 40 guesses with the bonds half made, and refined the lowest. DFT tried 2 of its lowest paths, and a lower one may exist. Moves between sites are taken to be faster than the step.", "known_errors": ["Against 15 barriers of small molecules on Ru, Rh, Ir and NiAl, derived from measurements (three are those of functionals that match molecular beams, one of them RPBE), the mean absolute error was 0.41 eV (46% of the mean size) in rev-vdW-DF2, 0.50 (55%) in r²SCAN+rVV10, 0.35 (39%) in optB88-vdW and 0.16 (18%) in RPBE. On average rev-vdW-DF2 put the 7 from the gas 0.56 eV (77%) too low, the 5 splittings on the surface 0.29 eV (31%) too low and the 3 recombinations 0.28 eV (22%) too high. In rev-vdW-DF2, 29 differences between them of over 0.2 eV (0.87 on average) were 58% off, and 86% had the right sign. So rev-vdW-DF2 missed our pass mark (0.2 eV and 25%, with differences under 50% off and 85% right in sign). RPBE met it. Trends between faces are barely tested. No measured case had a halogen, a precursor or a large ligand, or was on Mo or a silicide.", "In all 26 whole reactions that were checked against tabulated enthalpies (of metal halides, carbonyls and RuO₄), all four methods put the way from the gaseous precursor to the film too far uphill, by a mean 1.6 to 1.9 eV a molecule (47% to 57% of the mean size). Their spread doesn't show this error, and how it's shared among the steps is unknown.", "That check is of clean faces. Among spectators only two values were checked, water's binding among O on Ru and CO's barrier to burning among O on Rh (with 0.44 of a layer, against the measured 0.5), and the mean absolute error was 0.18 eV (20% of the mean size) in rev-vdW-DF2, 0.33 (37%) in r²SCAN+rVV10, 0.18 (21%) in optB88-vdW and 0.27 (30%) in RPBE. These are too few for a pass.", "A lower arrangement may exist. A fragment that is no step's reactant has seldom had such a start.", "Of 161 random states and tops on covered faces, a search twice as long from another seed found one lower by over 0.1 eV for 29 (18%), by 1.12 eV at most, and only a higher one for 25. It found one for 1 of the 2 that had none.", "In 14 random cases with no spin in the narrower cells, VASP's r²SCAN+rVV10 gave the saddles' heights over their two ends within 0.008 eV of this program's on average (1.0% of their mean size), and 0.04 eV at worst."], "outcome": "The top is a saddle that was converged on DFT's forces, with a negative curvature along its mode. DFT relaxations from its two sides gave the structures before and after it. Those could stop at 0.05 eV/Å, so either may be a shelf and no true minimum.", "top_above_the_reactants_eV": {"covered": {"rev-vdW-DF2": 1.13, "r²SCAN+rVV10": 0.98, "optB88-vdW": 1.31, "RPBE": 2.01, "range": "1.03 eV, 76% of their mean size (0.33 eV without RPBE)"}, "clean": {"rev-vdW-DF2": 1.58, "r²SCAN+rVV10": 1.57, "optB88-vdW": 1.64, "RPBE": 1.69}}, "top_above_the_free_molecule_eV": {"covered": {"rev-vdW-DF2": -2.21, "r²SCAN+rVV10": -2.92, "optB88-vdW": -2.1, "RPBE": 0.39, "range": "3.31 eV, 174% of their mean size (0.82 eV without RPBE)", "signs": "differ, but only by RPBE's"}, "clean": {"rev-vdW-DF2": -2.62, "r²SCAN+rVV10": -3.44, "optB88-vdW": -2.48, "RPBE": 0.05}}, "rise_of_the_top_from_the_clean_face_eV": {"rev-vdW-DF2": 0.41, "r²SCAN+rVV10": 0.52, "optB88-vdW": 0.38, "RPBE": 0.34, "range": "0.18 eV, 44% of their mean size (0.14 eV without RPBE)", "signs": "agree"}, "rates": {"about": "By transition-state theory, at kT/h over the highest in free energy of the top and the two sides, with no tunnelling, diffusion or count of equivalent paths. Where two fragments meet, a constant is per site, and is to be multiplied by both coverages. The adsorbate's atoms vibrate harmonically on a rigid slab, with imaginary modes and those under 50 cm⁻¹ raised to that, which understates the entropy of what is loosely bound. They leave out the layer's own vibrations and the entropy of its arrangements. The products apart have no energy here, so no rise to them is counted.", "°C": [200, 300, 400], "forward": {"rev-vdW-DF2_zero_point_change_to_the_top_eV": -0.22, "rev-vdW-DF2_prefactor_over_the_top_at_300_°C_per_s": "4.5e+12", "log10_rate_constant_per_s": {"rev-vdW-DF2": [2.9, 4.7, 5.9], "r²SCAN+rVV10": [4.5, 6.0, 7.1], "optB88-vdW": [0.9, 3.0, 4.5], "RPBE": [-6.5, -3.1, -0.7], "range": [11.0, 9.1, 7.8], "range_without_RPBE": [3.6, 3.0, 2.6]}}, "from_the_gas": {"about": "Of an ideal gas that is trapped at every collision, and then either leaves or takes this step, on 15 sites a nm².", "collisions_per_site_and_s_at_10_Pa": [3800.0, 3400.0, 3200.0], "log10_chance_per_collision": {"rev-vdW-DF2": [0.0, 0.0, 0.0], "r²SCAN+rVV10": [0.0, 0.0, 0.0], "optB88-vdW": [0.0, 0.0, 0.0], "RPBE": [-8.5, -8.0, -7.5], "range": [8.5, 8.0, 7.5], "range_without_RPBE": [0.0, 0.0, 0.0]}}}, "in_rev-vdW-DF2": {"apart": {"Ir(hfac)(CO)2*": "Ir to 1 B and 2 Ir; C to 1 Ir (×2)"}, "along_the_path": {"before": {"eV_against_the_top_on_the_structures_mesh": -0.18, "parting_C8–H9_Å": 1.17, "bonded": "Ir to 3 Ir; C to 1 Ir (×3); C to 2 Ir; H to 1 Ir"}, "top": {"eV_against_the_top_on_the_structures_mesh": 0.0, "parting_C8–H9_Å": 1.51, "bonded": "Ir to 3 Ir; C to 1 Ir (×3); C to 2 Ir; H to 1 Ir"}, "after": {"eV_against_the_top_on_the_structures_mesh": -0.75, "parting_C8–H9_Å": 2.86, "bonded": "Ir to 3 Ir; C to 1 Ir (×2); C to 2 Ir; H to 2 Ir"}}, "at_the_top": {"bonds_to_the_slab_Å": {"Ir1–Ir(s)": [2.6, 2.67, 2.72], "C2–Ir(s)": [1.98], "C7–Ir(s)": [2.49], "C8–Ir(s)": [2.11, 2.16], "H9–Ir(s)": [1.68], "C10–Ir(s)": [2.23]}, "own_bonds_Å": {"Ir1–C2": 2.11, "C2–O3": 1.17, "Ir1–C4": 1.87, "C4–O5": 1.15, "Ir1–O6": 2.23, "O6–C7": 1.28, "C7–C8": 1.47, "C8–C10": 1.52, "Ir1–O11": 2.03, "C10–O11": 1.35, "C10–C12": 1.55, "C12–F13": 1.36, "C12–F14": 1.35, "C12–F15": 1.34, "C7–C16": 1.55, "C16–F17": 1.35, "C16–F18": 1.35, "C16–F19": 1.35}, "bader_charge_e": -0.54, "bader_charges_e": {"Ir1": 0.78, "C2": 0.84, "O3": -1.05, "C4": 0.99, "O5": -1.08, "O6": -1.01, "C7": 0.78, "C8": -0.23, "C10": 0.57, "O11": -0.95, "C12": 1.76, "F13": -0.64, "F14": -0.61, "F15": -0.64, "C16": 1.78, "F17": -0.62, "F18": -0.61, "F19": -0.64}, "work_function_eV": {"the_layer_alone": 5.61, "with_it": 6.0}, "wavenumbers_cm-1": "845i 29 44 50 58 60 64 65 73 84 94 114 117 130 153 182 206 217 238 255 270 296 349 369 391 438 450 462 471 472 491 496 513 521 532 554 570 595 611 628 672 719 770 855 974 1060 1076 1089 1109 1119 1130 1177 1245 1344 1861 1884 2013", "structure_Å": "Ir1 0.00 0.00 1.78; C2 1.19 1.71 2.11; O3 1.58 2.24 3.08; C4 -1.44 0.79 2.67; O5 -2.35 1.32 3.14; O6 1.44 -0.86 3.24; C7 2.11 -1.69 2.52; C8 1.50 -2.64 1.59; H9 2.28 -3.93 1.72; C10 -0.01 -2.86 1.58; O11 -0.80 -1.85 2.01; C12 -0.51 -4.10 2.37; F13 0.05 -5.28 1.99; F14 -0.18 -3.94 3.68; F15 -1.84 -4.24 2.29; C16 3.59 -1.79 2.95; F17 4.15 -0.56 3.01; F18 3.64 -2.34 4.19; F19 4.36 -2.55 2.14; Ir(s) -0.61 -0.12 -0.75; Ir(s) 1.24 1.69 0.13; Ir(s) 1.84 -1.12 0.11; Ir(s) 2.36 -3.79 0.05; Ir(s) -0.09 -2.89 -0.65"}}, "notes": ["Ir(hfac)(CO)2* is bound differently on the clean face (Ir to 5 Ir; C to 1 Ir (×4); O to 1 Ir), so the two faces' values are of unlike states.", "The two faces' tops are bound in unlike ways, so their difference includes a change of path."], "doubts": ["Some of these results are doubtful; see the notes after them."], "notes_on_the_results": {"doubts": ["In rev-vdW-DF2 1 of 4 starts of Ir(hfac)(CO)2* on the clean face didn't stay as they were. The lowest of those became Ir(hfac)(CO)* + CO*, 0.40 eV below the given state, which may be short-lived."]}, "run_times": ["a search for a fragment's layers with the learned potential PET-MAD (163 atoms): 7,019 s on 16 vCPUs (AMD EPYC).", "anneals by molecular dynamics, and relaxations with a learned potential, and not DFT (124 atoms): 29 s on one shared H100.", "relaxations with a learned potential, and not DFT (124 atoms): 1 s on one shared H100.", "rev-vdW-DF2 relaxation of a slab in our DFT code, 4 runs (124 atoms): 175 to 586 s each on 16 vCPUs (AMD EPYC, Intel Xeon).", "rev-vdW-DF2 single point on a slab in our DFT code, with a search for lower electronic states, 3 runs (124 to 143 atoms): 92 to 563 s each on 16 vCPUs (AMD EPYC, Intel Xeon).", "a search for a fragment's poses with the learned potential PET-MAD (143 atoms): 2,966 s on 16 vCPUs (AMD EPYC).", "a search for a step's saddles with the learned potential PET-MAD (143 atoms): 1,541 s on 16 vCPUs (AMD EPYC).", "rev-vdW-DF2 search for a saddle and its ends in our DFT code, with the learned potential PET-MAD choosing the steps (143 atoms): 4,929 s on 16 vCPUs (Intel Xeon).", "r²SCAN+rVV10 single point on a slab in our DFT code, with a search for lower electronic states, 2 runs (124 to 143 atoms): 386 to 532 s each on 16 vCPUs (Intel Xeon).", "optB88-vdW single point on a slab in our DFT code, with a search for lower electronic states, 2 runs (124 to 143 atoms): 117 to 308 s each on 16 vCPUs (AMD EPYC, Intel Xeon).", "RPBE single point on a slab in our DFT code, with a search for lower electronic states, 2 runs (124 to 143 atoms): 61 to 71 s each on 16 vCPUs (AMD EPYC).", "rev-vdW-DF2 force constants of an adsorbate by finite differences in our DFT code, 4 runs (143 atoms): 1,233 to 4,123 s each on 16 vCPUs (AMD EPYC, Intel Xeon)."]}